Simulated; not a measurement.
{"formula": "Dy3TmS6", "space_group": "R-3", "property": "relaxed structure and formation energy", "method": {"name": "r²SCAN+rVV10", "program": "our DFT code"}, "notes": ["A learned potential took the relaxation's first steps, and DFT finished it. No distortion of lower symmetry was looked for, except any that an order of spins or orbitals brings, so the crystal may be unstable against one.", "The hull is built from a list of measured and predicted phases of these elements, in the same method. Most of those were relaxed by a learned potential and then loosely by DFT, which in a few left the potential's cell as it was.", "A label such as Tm1 counts that element's sites, in the structure's order.", "Our list of phases has no other structure of this formula, so none was compared.", "Dy and Tm are calculated as trivalent, with their 4f electrons held in the core, so those moments and levels are left out. Their PAW files are pslibrary's, regenerated with an added f projector that was set by agreement with VASP.", "Holding 4f in the core leaves false steps in formation energy from one lanthanide to the next. The energy above the hull mostly cancels these steps. A frozen 4f shell overstates the lanthanides' contraction. In our r²SCAN tests against measured cells, insulators' volumes were typically 2% too large with Pr or Nd and 1 to 2% too small with Dy to Tm, against 0.5% too large with Y, La or Lu. Tm's empty 4f level may really lie below the conduction band, and narrow the gap.", "The gap in r²SCAN+rVV10 is usually too narrow, unless a real 4f level lies inside it."], "structure": {"cell": {"a": 11.344, "c": 13.467}, "sites": [["Dy", "18f", 0.0501, 0.2705, 0.2021], ["Tm", "3a", 0, 0, 0], ["Tm", "3b", 0, 0, 0.5], ["S", "18f", 0.0193, 0.2105, 0.3973], ["S", "18f", 0.0312, 0.1932, 0.8765]], "relaxed_in": "r²SCAN+rVV10", "before_relaxation": {"source": "a calculated one from the Alexandria database", "space_group": "R-3", "cell": {"a": 11.429, "c": 13.582}, "sites": [["Dy", "18f", 0.0499, 0.2705, 0.2025], ["Tm", "3a", 0, 0, 0], ["Tm", "3b", 0, 0, 0.5], ["S", "18f", 0.0208, 0.2118, 0.3982], ["S", "18f", 0.0312, 0.1927, 0.8757]]}}, "values": {"formation_energy_eV_per_atom": -2.396, "energy_above_hull_meV_per_atom": 43, "band_gap_eV": 3.01, "gap_is_direct": false, "least_direct_gap_eV": 3.04, "density_g_per_cm3": 5.64, "volume_Å3_per_atom": 25.01, "magnetic_order_without_4f_moments": "none", "dimensions_of_bonding": 3, "is_polar": false, "nearest_neighbours_Å": {"Tm–S": 2.63, "Dy–S": 2.69}, "neighbours": {"Dy": "6 S at 2.69 to 2.81 Å", "Tm1": "6 S at 2.63 Å [TmS₆ octahedron, angles 84 to 96°]", "Tm2": "6 S at 2.67 Å [TmS₆ octahedron, angles 84 to 96°]", "S1": "1 Tm at 2.67 Å and 3 Dy (1 at 2.69, 1 at 2.76 and 1 at 2.81 Å)", "S2": "1 Tm at 2.63 Å and 3 Dy (1 at 2.70, 1 at 2.71 and 1 at 2.78 Å)"}, "shortest_distances_of_other_pairs_Å": {"Dy–Tm": 3.92}, "lowest_mixture_of_other_formulas": [{"formula": "Dy2S3", "space_group": "Pnma", "share_of_atoms": 0.667, "formation_energy_eV_per_atom": -2.443, "structure_is_from": "the Materials Project"}, {"formula": "DyTm3S6", "space_group": "P2_1/m", "share_of_atoms": 0.333, "formation_energy_eV_per_atom": -2.431, "structure_is_by_analogy": true}], "energy_above_that_mixture_meV_per_atom": 43}, "notes_on_the_results": {"notes": ["Through its 6 S, Dy shares edges with 4 Dy and 2 Tm, and corners with 4 Dy (Dy–S–Dy 127°) and 2 Tm. Through its 6 S, each Tm shares edges with 6 Dy, and corners with 6 Dy.", "The formation energy is relative to hcp Dy (taken without spin, though weak 5d moments would lower that metal by about 20 meV per atom in r²SCAN with 4f frozen), hcp Tm (taken without spin, though weak 5d moments would lower that metal by about 25 meV per atom in r²SCAN with 4f frozen) and orthorhombic S₈.", "No moments survive from a start with parallel spins.", "The band gap is indirect, from Γ to a point near k = (0.39, −0.22, 0.11). At their nearest, the two edges' k-points lie 0.22 Å⁻¹ apart. The least direct gap lies at Γ. Here k is in the reciprocal axes of the conventional cell."], "on_the_method": {"known_error": "On compounds with a large volume per atom in our tests, it missed measured formation enthalpies by 0.06 eV per atom and volumes by 1.7% on average. Its competing phases and elements may have used any of our builds. Put on one zero, their energies agreed within 0.13 meV per atom in nine of ten, but about one magnetic run in fifty ended in another state."}}, "run_times": {"relaxation_and_ground_state": ["The learned potential PET-OMat, first guess at the structure, which DFT may not use (20 atoms): 9 s on 4 vCPUs (Intel Xeon).", "Our DFT code, r²SCAN+rVV10 single point, 2 runs (20 atoms): 5 s (3×3×3 k-mesh, spin-polarised) and 5 s (81 k-points) on 16 vCPUs (AMD EPYC).", "Our DFT code, r²SCAN+rVV10 relaxation (20 atoms, 3×3×3 k-mesh, 4 steps): 6 s on 16 vCPUs (AMD EPYC).", "Our DFT code, r²SCAN+rVV10 single point with band energies, 2 runs (20 atoms, 3×3×3 k-mesh): 6 s (bands at 35 k-points) and 7 s (bands at 22 k-points) on 16 vCPUs (AMD EPYC).", "Together these used 8.3 vCPU-minutes."]}}